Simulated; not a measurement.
{"formula": "Au2InGaO6", "space_group": "C2/c", "property": "band gap under pressure", "method": {"name": "r²SCAN, from cells of slightly less and more volume with the shape and atoms relaxed, at 0 K", "program": "dft", "known_error": "In our tests of r²SCAN on nine mostly stiff crystals without moments, the gap's dE/d ln V was on average 1.0 eV from the measured one and its dE/dP 7 meV per GPa, though a soft crystal's error per GPa can be many times that."}, "notes": ["The slopes leave out spin–orbit coupling, which can change them.", "The remaining notes are on the crystal's structure and ground state.", "The gap of an oxide of Zn, Cd, In or tetravalent Sn in r²SCAN is often half the real one."], "structure": {"cell": {"a": 11.947, "b": 7.263, "c": 5.69, "beta": 105.08}, "sites": [["Au", "8f", 0.2474, 0.1362, 0.2535], ["In", "4e", 0, 0.8486, 0.25], ["Ga", "4e", 0, 0.3897, 0.25], ["O", "8f", 0.0779, 0.1868, 0.1329], ["O", "8f", 0.0845, 0.4175, 0.6203], ["O", "8f", 0.1807, 0.1146, 0.7338]], "relaxed_in": "r²SCAN", "starting_structure": "a calculated one from the Alexandria database"}, "values": {"gap_slope_with_pressure_meV_per_GPa": 17.7, "gap_slope_with_log_volume_eV": -2.54, "least_direct_gap_slope_with_log_volume_eV": -1.98, "hydrostatic_bulk_modulus_GPa": 144}, "ground_state": {"method": "r²SCAN", "program": "dft", "energy_above_hull_meV_per_atom": 69, "band_gap_eV": 1.46, "band_gap_with_spin_orbit_eV": 1.45, "magnetic_order": "none"}, "notes_on_the_results": {"notes": ["With 2% less and more volume (steps of 0.02 in ln V), and the shape and atoms relaxed, the pressure changes by +3.05 and −2.70 GPa, which is a bulk modulus of 144 GPa. Each 1% of volume changes a by 0.09%, b by 0.26% and c by 0.66%, and the angles too.", "The r²SCAN gap changes by +50 meV when squeezed and by −51 meV when stretched, so dE/d ln V is −2.54 eV and dE/dP is 17.7 meV per GPa.", "The least direct gap changes by +40 meV when squeezed and by −39 meV when stretched, so its dE/d ln V is −1.98 eV and its dE/dP is 13.8 meV per GPa."]}, "run_times": {"this_property": ["r²SCAN relaxation in a fixed cell, 7 runs (20 atoms, 175 k-points): from 7 s (1 step) to 38 s (5 steps) on 16 vCPUs, summing to 1.8 min.", "r²SCAN single point with band energies, 3 runs (20 atoms, 48 k-points): from 4 s (bands at 47 k-points) to 4 s (bands at 62 k-points) on 16 vCPUs (AMD EPYC), summing to 12 s.", "Together these used 32 vCPU-minutes."]}}